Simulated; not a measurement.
{"formula": "Ba5TaN4F2", "space_group": "Amm2", "property": "refractive index and optical absorption", "method": {"name": "r²SCAN by independent particles, moved to HSE06's gap, without excitons, local fields, phonons or spin–orbit coupling", "program": "dft", "known_error": "We have no test on magnets, and in our tests on 54 other crystals with direct gaps over 1.2 eV, it missed the refractive index measured below the gap by 3% on average."}, "notes": ["In a magnet one shift for all transitions is crude, and those within an ion's own shell, which colour many such crystals, are missing.", "The onsets share the error of HSE06's gap. We have no test on such magnets, and in our tests on 44 magnetic insulators of 3d metals HSE06 missed the measured gap by 0.7 eV on average.", "The remaining notes are on the crystal's structure and ground state.", "r²SCAN can choose the wrong magnetic order, or give one to a crystal that really has none."], "caution": "Some of these results are doubtful; see the notes after them.", "structure": {"cell": {"a": 7.868, "b": 10.44, "c": 6.377}, "sites": [["Ba", "2a", 0, 0, 0], ["Ba", "8f", 0.2746, 0.1765, 0.4835], ["Ta", "2b", 0.5, 0, 0.9932], ["N", "4c", 0.2984, 0, 0.1743], ["N", "4e", 0.5, 0.1542, 0.8146], ["F", "4d", 0, 0.2359, 0.7625]], "relaxed_in": "r²SCAN", "starting_structure": "a calculated one from the Alexandria database"}, "values": {"refractive_index_at_long_wavelengths": 2.5, "electronic_permittivity": 6.26, "refractive_index_at_589_nm": 2.17, "refractive_index_at_589_nm_by_polarisation": {"along a": 2.28, "along b": 2.32, "along c": 1.92}, "birefringence_at_long_wavelengths": 0.151, "birefringence_at_589_nm": 0.396, "abbe_number": null, "onset_of_direct_absorption_at_1_per_μm_eV": 1.17, "onset_above_band_gap_eV": 0.23, "onset_of_direct_absorption_at_10_per_μm_eV": 1.23, "direct_absorption_at_589_nm_per_μm": 4.0, "efficiency_of_an_ideal_solar_cell_0.5_μm_thick_by_direct_absorption_percent": 24.2}, "ground_state": {"method": "r²SCAN", "program": "dft", "energy_above_hull_meV_per_atom": 57, "magnetic_order": "antiferromagnetic"}, "notes_on_the_results": {"notes": ["Every transition is moved up by 0.30 eV, which makes the least direct gap 1.17 eV, as in HSE06. The band gap in HSE06 is 0.94 eV, and without phonons nothing is absorbed between the two.", "The figures along and across the crystal's axes are averaged over magnetic domains, but a difference between polarisations, such as a birefringence, is a single domain's, and may come mostly from its magnetic order.", "The transition across r²SCAN's least direct gap is weak: its Kane energy 2|p|²/m is 0.20 eV, as a mean over polarisations (0.00 along a, 0.21 along b and 0.39 along c). The first transition at that point whose mean Kane energy is 1 eV or more lies 2.98 eV higher.", "The polarisations' onsets lie close together: their spread, from where one reaches 1 per μm to where all do, is 0.02 eV.", "Up to 8 eV, the mean ε₂, smoothed by 0.1 eV, has peaks of 4.4 at 1.3 eV and 6.2 at 5.3 eV.", "Light of 589 nm lies above the direct gap, so the index there is the real part of a complex one, which we haven't tested and which can change fast with the wavelength. The mean index rises by 0.2999 from 656 to 486 nm, for an Abbe number of 3.9, which doesn't count, since the crystal absorbs at or near those wavelengths.", "The mean indices, the absorption, its onsets and the efficiency are from n and k averaged over the three principal polarisations, whose permittivities are the eigenvalues of the complex tensor. The electronic permittivity is the mean of those eigenvalues in the static limit, and so needn't be the mean index squared. At 589 nm the three polarisations have indices of 1.92, 2.28 and 2.31, and coefficients 4πk/λ of 5.0, 4.3 and 2.7 per μm. Where the polarisations differ much, a real film or powder can be far from their mean, depending on its grains' size and orientation.", "Sunlight (AM1.5G) offers 51.3 mA/cm² above the band gap of 0.94 eV, of which a film 500 nm thick on a mirror, with no reflection at its front, absorbs 40.6 by direct transitions. With only the radiative loss of a perfect absorber with that gap, a film's efficiency would be 24.2%.", "The remaining notes are on the crystal's structure and ground state.", "Each spin is spread over several atoms or lies between them. The spin density's absolute value adds up to 0.88 μB per formula unit, and the moments within atomic spheres, without their signs, to 0.13. The state that counts as parallel spins has a net moment of 1.00 μB per formula unit."]}, "run_times": {"this_property": ["HSE06 single point with band energies (24 atoms, 18 k-points, bands at 6 k-points, spin-polarised): 2.9 min on 16 vCPUs (Intel Xeon).", "PBEsol+U single point (24 atoms, 9 k-points, spin-polarised): 2.9 min on 4 vCPUs (Intel Xeon).", "HSE06 single point (24 atoms, 18 k-points, spin-polarised): 8.7 min on 16 vCPUs (Intel Xeon).", "r²SCAN single point with independent-particle optics (24 atoms, 72 k-points, 159 empty bands, k·p interpolation between the k-points, spin-polarised): 99 min on 16 vCPUs (Intel Xeon).", "r²SCAN single point with independent-particle optics (24 atoms, 72 k-points, 1 k-point for the optics, 95 empty bands, spin-polarised): 8.5 min on 4 vCPUs (Intel Xeon).", "Together these used 30 vCPU-hours."]}}